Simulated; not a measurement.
{"subject": "Diffusion of one Ta adatom at an A step (with a square microfacet) of Zr(0001)", "series": ["Adatoms at an A step (with a square microfacet) of Zr(0001), in which the adatom changes", "Ta adatoms at an A step (with a square microfacet) of metals' close-packed faces, in which the substrate's metal changes"], "substrate": "The cell has Zr₁₀₈ and one adatom, in 9.55 × 22.64 Å at 90°, and is 26.0 Å high. It was cut from the hcp crystal (a = 3.185 Å in PBEsol, and r²SCAN+rVV10's c/a of 1.589), with close-packed rows along x, and its lowest 54 atoms are held. The slab is the vicinal (1 0 -1 8) face, whose straight steps have no kinks and lie only four or five rows apart. The clean slab was relaxed in each semilocal method, also from one random shake, which found nothing lower by over 0.02 eV. No other reconstruction was tried, whatever the real face does.", "method": {"PBEsol": "Plane-wave PAW in the DFT code, with a cutoff of 420 eV (the middle of a smooth one), 3 × 2 k-points shifted off Γ, Gaussian smearing of 0.15 eV extrapolated to zero, and a dipole correction. Spin is collinear, with a free moment. Each site and saddle is converged to 0.03 eV/Å on DFT's own forces, and each saddle's DFT curvature along its path is negative or nearly zero, unless a doubt says otherwise. Forces had an SCF tolerance of 1e-6 eV an atom, which is looser than the default. Each energy had the default, and the program's search for lower electronic states. In a magnetic slab that search keeps the order of the slab's moments.", "r²SCAN+rVV10": "Converged in the same way at its own lattice constant (+1.5%), with a cutoff of 450 eV. Its points began at PBEsol's, and it had no search of its own for other sites or paths.", "RPBE": "Converged in the same way at its own lattice constant (+2.4%), with a cutoff of 420 eV. Its points began at PBEsol's, and it had no search of its own for other sites or paths.", "search": "The learned potential PET-MAD-S v1.6.0 and then PET-OMAD-S v1.0.0, corrected to this case's 65 PBEsol points, proposed the structures. From 21 unlike places it found 6 sites and traced 5 paths between sites. Exchange with the surface's atoms isn't covered. Every energy here is DFT's, but which sites a saddle joins, and the stability of each point in other directions, rest on that corrected potential.", "left_out": "The energies have no zero-point or thermal part, and no spin–orbit coupling. The cell is neutral, and the surface has no defects but those named."}, "known_errors": ["Against 5 measured barriers along steps, r²SCAN+rVV10's median error is 35% (0.27 eV), and against 10 measured Ehrlich–Schwoebel barriers it is 0.15 eV (120% of their mean size), with 0.68 eV the worst. PBEsol's are 39% and 136%, and RPBE's 30% and 98%. Always guessing the median measured value would err by 18% and 0.05 eV (44%), so both miss our marks. It was noticed afterwards that one measured descent probably counts from a trap at the step's brink. Counted so, r²SCAN+rVV10's median error falls to 0.10 eV (85%), which still misses. Real steps have kinks, at which descent can be easier. On flat faces, mostly of metals, r²SCAN+rVV10's barriers have a median error of 26% against 87 measurements, which misses our mark of 20%.", "Against 26 measured adsorption energies of metal atoms, nearly all on metals, r²SCAN+rVV10's median error is 26% (0.53 eV; always guessing the measured median gives 15%), and it binds too strongly in 21. That misses our mark of 10%.", "A harder search from other starts, begun on another potential, was made for 7 random cases of this sort (1 slower one had not ended, and may do worse). It changed none of 27 barriers by over 0.03 eV, and 1 more had a value in only one of the searches. Rearranged structures are only met by chance, and it met one over 0.1 eV below the usual search's lowest in none of those cases.", "In 4 random cases at steps, one more layer with a finer k-mesh and more vacuum changed barriers by a mean of 0.02 eV (4% of their mean size) and at most 0.05 eV, and adsorption energies by a mean of 0.01 eV (1% or less of their mean size) and at most 0.01 eV. It changed one case's Ehrlich–Schwoebel barriers by more, from +0.09 to -0.06 eV by a hop, and from -0.07 to -0.16 by exchange. Wider terraces weren't tried. "], "meanings": "An adsorption energy is from the clean slab and the free atom, and is negative where the atom binds. The terrace's hop runs along the step, between the first and second rows behind the edge's own. A barrier for descending counts from the lowest site at the brink, or from the terrace's if the brink has none. An Ehrlich–Schwoebel barrier is the descent's saddle less that of the terrace's hop. In an exchange the adatom takes the place of an atom of the edge, and pushes it out to the step's foot. Exchange on the terrace and along the foot isn't covered, though on some (100) faces it is the terrace's easier move.", "doubts": ["Some of these results are doubtful; see the notes after them."], "energies_eV": {"barrier for hopping along the step's foot": {"PBEsol": 0.496, "r²SCAN+rVV10": 0.498, "RPBE": 0.552}, "adsorption energy at the step's foot": {"PBEsol": -7.605, "r²SCAN+rVV10": -6.74, "RPBE": -6.186}, "adsorption energy in the rearranged structure": {"PBEsol": -7.924}}, "not_found": ["PBEsol has no barrier for hopping on the terrace, as its search found no stable site or no path for that.", "PBEsol has no barrier for descending by a hop, as the paths that were tried lead down into a rearranged structure."], "agreement_between_methods": ["The barrier for hopping along the step's foot spans 0.056 eV among these 3 methods, or 11% of their mean size.", "The adsorption energy at the step's foot spans 1.419 eV among these 3 methods, or 21% of their mean size.", "They agree on the sign of each energy that more than one of them gives."], "sites_and_saddles_in_PBEsol": {"site at the step's foot": {"nearest_neighbours_A": "2 Zr at 2.71, 2 Zr at 2.73, 1 Zr at 3.01", "distance_beyond_the_edge's_row_A": 2.44, "height_over_the_edge's_row_A": -0.41, "most_displaced_atom_of_the_slab": "Zr, by 0.28 Å", "adatom's_Hirshfeld_moment_muB": 0.0, "change_in_the_work_function_eV": 0.01, "atoms_around_the_adatom_A": "Ta 0.00 0.00 0.00; Zr -1.73 0.14 -2.07; Zr 1.73 0.14 -2.07; Zr 1.61 -2.21 -0.04; Zr -1.61 -2.21 -0.04; Zr 0.00 2.67 -1.40; Zr 0.00 -2.41 -2.57"}, "saddle along the step's foot": {"nearest_neighbours_A": "2 Zr at 2.51", "distance_beyond_the_edge's_row_A": 1.48, "height_over_the_edge's_row_A": -0.55, "most_displaced_atom_of_the_slab": "Zr, by 0.99 Å, with its neighbours 1 Ta at 2.51, 2 Zr at 2.84 Å", "adatom's_Hirshfeld_moment_muB": 0.0, "change_in_the_work_function_eV": -0.02, "adatom's_rough_share_of_the_motion_along_the_path": 0.8, "atoms_around_the_adatom_A": "Ta 0.00 0.00 0.00; Zr 0.00 1.26 -2.17; Zr 0.00 -2.40 0.73; Zr -1.46 -1.74 -2.05; Zr 1.47 -1.75 -2.05; Zr -3.05 -1.69 0.32; Zr 3.06 -1.70 0.31; Zr 3.09 0.85 -1.55; Zr -3.09 0.85 -1.56; Zr -1.64 3.58 -1.03; Zr 1.65 3.58 -1.03"}, "rearranged structure": {"nearest_neighbours_A": "1 Zr at 2.78, 1 Zr at 2.80, 1 Zr at 2.81, 1 Zr at 2.90, 1 Zr at 2.91, 1 Zr at 2.92, 1 Zr at 2.95, 1 Zr at 3.29", "distance_beyond_the_edge's_row_A": 0.13, "height_over_the_edge's_row_A": -0.35, "most_displaced_atom_of_the_slab": "Zr, by 3.12 Å, with its neighbours 1 Ta at 2.81, 1 Zr at 2.92, 1 Zr at 2.94, 1 Zr at 3.08, 1 Zr at 3.19 Å", "adatom's_Hirshfeld_moment_muB": 0.0, "change_in_the_work_function_eV": -0.13, "atoms_around_the_adatom_A": "Ta 0.00 0.00 0.00; Zr 1.52 -0.52 -2.27; Zr -2.72 0.55 0.30; Zr 0.89 2.51 0.91; Zr -0.68 2.36 -1.55; Zr -1.77 -0.37 -2.28; Zr 2.89 0.08 0.40; Zr 1.12 -2.72 -0.24; Zr -2.16 -2.47 -0.27; Zr 2.52 2.31 -1.53"}}, "clean_surface": {"work_function_eV": {"PBEsol": 3.89, "r²SCAN+rVV10": 3.81, "RPBE": 3.64}, "largest_Hirshfeld_moment_of_an_atom_muB": {"PBEsol": 0.0, "r²SCAN+rVV10": 1.02, "RPBE": 0.37}}, "free_atom": {"moment_muB": {"PBEsol": 3.0, "r²SCAN+rVV10": 3.0, "RPBE": 3.0}}, "notes_on_the_results": {"doubts": ["The search met a structure in which the atom has gone beneath the surface, or displaced or reacted with its atoms, and which is 0.32 eV lower in PBEsol. So any barriers are those of a metastable adatom, and the barrier to that structure, which wasn't calculated, may be lower.", "In PBEsol a path between sites leads down into a rearranged structure, on the corrected potential. It wasn't counted as a hop, so the atom may well sink or react before it hops, and no rates are given.", "The clean slab is magnetic in r²SCAN+rVV10 (up to 1.02 μB on an atom) and RPBE (up to 0.37 μB on an atom), but not in PBEsol. That magnetism may be an error of the functional, which its values then carry."]}, "run_times": ["r²SCAN+rVV10 relaxation of a bulk metal in the DFT code (2 atoms): 15 s on 8 vCPUs (AMD EPYC).", "r²SCAN+rVV10 relaxation of a clean slab (108 atoms): 445 s on one H100.", "PBEsol relaxation of a bulk metal in the DFT code (2 atoms): 10 s on 8 vCPUs (AMD EPYC).", "PBEsol relaxation of a clean slab, 2 runs (108 atoms): 20 to 35 s each on one H100.", "search for sites and paths on the learned potential PET-MAD-S v1.6.0 (109 atoms): 717 s on 8 vCPUs (Intel Xeon).", "PBEsol single points that steer the search in the DFT code, 15 runs (109 atoms): 19 to 32 s each on one H100.", "search for sites and paths on the learned potential PET-OMAD-S v1.0.0, corrected to the DFT points so far, 4 runs (109 atoms): 644 to 1,163 s each on 8 vCPUs (AMD EPYC, Intel Xeon).", "PBEsol points that settle a minimum, and its search for lower states, in the DFT code, 3 runs (109 atoms): 50 to 81 s each on one H100.", "PBEsol points that settle a saddle, and its search for lower states, in the DFT code, 5 runs (109 atoms): 58 to 118 s each on one H100.", "PBEsol single point of a clean slab, with the search for lower states, in the DFT code (108 atoms): 33 s on one H100.", "PBEsol states of a free atom in the DFT code (1 atoms): 16 s on 8 vCPUs (AMD EPYC).", "PBEsol single points for the adatom's vibrations in the DFT code, 2 runs (109 atoms): 24 to 37 s each on one H100.", "r²SCAN+rVV10 single point of a clean slab, with the search for lower states, in the DFT code (108 atoms): 83 s on one H100.", "r²SCAN+rVV10 states of a free atom in the DFT code (1 atoms): 49 s on 8 vCPUs (AMD EPYC).", "r²SCAN+rVV10 points that settle a minimum, and its search for lower states, in the DFT code (109 atoms): 161 s on one H100.", "r²SCAN+rVV10 points that settle a saddle, and its search for lower states, in the DFT code, 2 runs (109 atoms): 153 to 165 s each on one H100.", "RPBE relaxation of a bulk metal in the DFT code (2 atoms): 9 s on 8 vCPUs (AMD EPYC).", "RPBE relaxation of a clean slab, 2 runs (108 atoms): 68 to 99 s each on one H100.", "RPBE single point of a clean slab, with the search for lower states, in the DFT code (108 atoms): 57 s on one H100.", "RPBE states of a free atom in the DFT code (1 atoms): 17 s on 8 vCPUs (AMD EPYC).", "RPBE points that settle a minimum, and its search for lower states, in the DFT code (109 atoms): 120 s on one H100.", "RPBE points that settle a saddle, and its search for lower states, in the DFT code, 2 runs (109 atoms): 111 to 146 s each on one H100."]}